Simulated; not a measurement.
{"formula": "ScMnGa", "space_group": "Imma", "property": "magnetic ordering temperature, exchange couplings and magnons", "method": {"name": "r²SCAN linear response, with a classical Monte Carlo", "program": "The DFT code and UppASD 6.0.2"}, "notes": ["The spins are turned slightly, with all the electrons free to relax, and the energy is mapped on E = −Σ J e·e over pairs of unit vectors, so a positive J favours parallel spins.", "The Curie–Weiss temperature is much rougher than an ordering temperature, and can have the wrong sign where couplings compete.", "A coupling's neighbours are the number of such pairs that an atom of its first site has, on average.", "The remaining notes are on the crystal's structure and ground state.", "r²SCAN can give a metal moments that are too large, or that the real one lacks, and can choose the wrong order.", "r²SCAN's large moments on Mn made several metals' volumes over 5% too large in our tests."], "caution": "Some of these results are doubtful; see the notes after them.", "structure": {"cell": {"a": 5.162, "b": 5.383, "c": 7.402}, "sites": [["Sc", "4e", 0, 0.25, 0.6227], ["Mn", "4c", 0.25, 0.25, 0.25], ["Ga", "4a", 0, 0, 0]], "relaxed_in": "r²SCAN", "starting_structure": "a calculated one from the Alexandria database"}, "values": {"neel_temperature_K": 399, "mean_field_temperature_K": 714, "curie_weiss_temperature_K": -789, "model_keeps_the_order": true, "magnon_bandwidth_meV": 182, "fastest_magnon_speed_km_per_s": 53, "mean_spins_with_what_they_induce_μB": {"Mn": 3.08}, "chief_couplings": [{"pair": "Mn–Mn", "distance_Å": 2.58, "neighbours": 2, "spins": "opposed", "J_meV": -81.8}, {"pair": "Mn–Mn", "distance_Å": 4.58, "neighbours": 4, "spins": "opposed", "J_meV": -3.5}, {"pair": "Mn–Mn", "distance_Å": 5.16, "neighbours": 2, "spins": "parallel", "J_meV": -32.8}, {"pair": "Mn–Mn", "distance_Å": 5.25, "neighbours": 4, "spins": "parallel", "J_meV": 14.2}, {"pair": "Mn–Mn", "distance_Å": 5.25, "neighbours": 4, "spins": "parallel", "J_meV": -1.5}, {"pair": "Mn–Mn", "distance_Å": 5.97, "neighbours": 4, "spins": "opposed", "J_meV": 2.2}, {"pair": "Mn–Mn", "distance_Å": 6.9, "neighbours": 8, "spins": "opposed", "J_meV": -1.8}, {"pair": "Mn–Mn", "distance_Å": 7.74, "neighbours": 2, "spins": "opposed", "J_meV": -6.0}]}, "ground_state": {"method": "r²SCAN", "program": "dft", "energy_above_hull_meV_per_atom": 35, "magnetic_order": "antiferromagnetic"}, "notes_on_the_results": {"notes": ["With all its spins parallel, the crystal lies 35 meV per spin above this order in r²SCAN, which is far less than in the model. So its spins don't follow the model, and none of these values can be relied on.", "In this calculation it is a metal.", "All of one atom's couplings add up to: Mn +185 meV. In such a sum each counts as positive where it favours this order. The model fades them out between 12 and 24 Å, and each sum is of the faded ones, though the chief couplings are given whole. In the model, parallel spins lie 194 meV per spin above this order, with the structure held.", "In the model this order is stable against every small turn, so no spiral, canting or other order lies lower.", "Couplings that oppose this order cancel 41% of those that favour it. The Monte Carlo's figure is sensitive to errors in that share.", "The magnons are from linear spin-wave theory without anisotropy. The long waves' speed in the slowest direction couldn't be settled. The higher magnons would be broadened by the electrons' spin flips.", "The response is on a k-mesh of 1,000 points, with a smearing of 0.1 eV.", "A metal's distant couplings converge slowly. In our test on 142 metals of up to 16 atoms, by the force theorem, a k-mesh 1.5 times as fine, with the couplings faded out by 36 Å, changed the mean-field temperature by a median 1%. It changed those stiffnesses and magnon speeds that we would give as values by a median 3%, and one in ten by over 14%, and it reversed the order's stability against small turns in 9 of the metals.", "The remaining notes are on the crystal's structure and ground state.", "The crystal lies 35 meV per atom above another structure of this formula, one from our own calculations in space group P-62m."]}, "run_times": {"this_property": ["r²SCAN single point (6 atoms, 144 k-points, spin-polarised, light settings): 9 s on 4 vCPUs (AMD EPYC).", "r²SCAN single point with exchange couplings (6 atoms, 10×10×10 k-mesh, spin-polarised): 7.3 min on 8 vCPUs (Intel Xeon).", "UppASD, classical Heisenberg Monte Carlo temperature scan with the model's ground state and spin waves (2 spins and 1,136 couplings per cell, supercells of some thousands of spins): 3.9 min on 4 vCPUs (AMD EPYC).", "Together these used 75 vCPU-minutes."]}}